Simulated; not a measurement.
{"formula": "Y2IrAuGa4", "space_group": "Amm2", "property": "plasma frequency and Fermi velocity", "method": {"name": "r²SCAN", "program": "The DFT code and BoltzTraP2 26.3.1", "known_error": "In our tests on 28 metals, its plasma frequencies missed the measured ones by 13% in the median and were mostly too high, most of all in the magnets Fe and FeSn, at 1.7 and 2.6 times the measured."}, "notes": ["BoltzTraP2 interpolated the bands from 630 irreducible k-points. The sums over the Fermi surface are at 300 K, without spin–orbit coupling. The plasma frequency is Drude's, unscreened. All electrons are taken to have one mean free path λ, which isn't calculated. Correlations that make electrons heavier are left out."], "values": {"plasma_frequency_eV": 3.9, "rms_fermi_velocity_1e5_m_per_s": 5.52, "resistivity_times_mean_free_path_1e-16_ohm_m2": 19.0, "lowest_plasma_frequency_eV": 3.03, "highest_plasma_frequency_eV": 4.81, "resistivity_times_mean_free_path_along_best_axis_1e-16_ohm_m2": 12.8, "resistivity_times_mean_free_path_along_worst_axis_1e-16_ohm_m2": 29.1}, "structure": {"cell": {"a": 6.683, "b": 4.364, "c": 10.183}, "sites": [["Y", "2a", 0, 0, 0], ["Y", "2b", 0.5, 0, 0.1703], ["Ir", "2a", 0, 0, 0.2875], ["Au", "2b", 0.5, 0, 0.8799], ["Ga", "4c", 0.1914, 0, 0.7135], ["Ga", "4c", 0.298, 0, 0.4532]], "relaxed_in": "r²SCAN", "starting_structure": "a calculated one from the Open Quantum Materials Database"}, "ground_state": {"method": "r²SCAN", "program": "dft", "energy_above_hull_meV_per_atom": 35, "magnetic_order": "none"}, "notes_on_the_results": {"notes": ["The plasma frequency is 4.81 eV along b, 3.66 along c and 3.03 along a, with a root mean square of 3.90. On their own k-mesh, these sums have 0.35 states per eV and atom at the Fermi level.", "The resistivity times λ is 12.8 × 10⁻¹⁶ Ω m² along b, 22.1 along c and 29.1 along a, with a harmonic mean of 19.0."]}, "run_times": {"this_property": ["r²SCAN single point with band energies (8 atoms, 288 k-points, bands at 102 k-points): 24 s on 4 vCPUs (AMD EPYC).", "r²SCAN single point with band energies, 4 runs (8 atoms, 288 k-points): from 15 s (bands at 240 k-points) to 21 s (bands at 630 k-points) on 16 vCPUs (AMD EPYC), summing to 72 s.", "BoltzTraP2, band interpolation and Boltzmann transport, 3 runs (8 atoms): from 8 s (4 bands, 102 irreducible k-points) to 11 s (5 bands, 630 irreducible k-points) on 4 vCPUs (Intel Xeon), summing to 29 s.", "Together these used 23 vCPU-minutes."]}}